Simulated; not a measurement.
{"film": "amorphous Ge₂As₃Se₅", "guest": "Ga", "method": "Plane-wave PAW DFT in our DFT code, at Γ, in fixed periodic cells with one added atom of the guest. Many starts were proposed by a learned potential, and r²SCAN found every structure here, with a cutoff of 330 eV, coarse grids and a held total spin. Energies are single points at those structures, with a free spin and the program's search for lower electronic states, in r²SCAN, r²SCAN+rVV10 and PBEsol at 570 eV, and in HSE06 and DD-PBE0 at 510 eV. (The cutoffs are smooth, and the program's warnings quote their upper ends, 10% higher.) Another method may prefer another site, spin or path than r²SCAN's. DD-PBE0 is PBE0 with 1/ε∞ of exact exchange, here 0.14. A full shell with a wide gap was tested for a magnetic state only in r²SCAN. There is no spin–orbit coupling, and no thermal or zero-point term. A cell's highest filled and lowest empty Kohn–Sham levels are given where they lie at the guest, shifted for its images, which can put them outside the gap.", "cells": "The film is modelled by 6 periodic cells, with no surface, which were chosen from 10 for a low energy and a wide gap. First a learned NEP potential quenched them from the melt at a median rate of about 0.5 K/ps under 0.3 GPa, and the learned PET-MAD-S 1.6 annealed those. r²SCAN, in an earlier build of our DFT code, then aged each by keeping whichever of over 100 local disturbances lowered it, and r²SCAN+rVV10 relaxed it to zero stress. This record uses 2 of them.", "check_against_measurements": "We found no measured energy of solution or charge level to check these against. In As₂Se₃, cells with Cu, Ag or Au are stablest at −1 at mid-gap, while tracers of all three drift as about +1 in the real glass. In HSE06, +1 lies under 0.1 eV higher (4% of the gap or less). The guest's Bader charge is nearly the same at both, so the glass holds the two further electrons. Ten ions' bonds in silica, two silicate glasses and As₂Se₃ were a mean of 3.7% from those in X-ray absorption, and mostly too long, which missed our mark of 3%. The measured ions have compensating charges nearby, which these lack, and six are in a glass of another composition.", "known_errors": "Cells scatter by a median 0.14 eV, and in 10 trials another seed's first search moved the stablest energy by a mean of 0.15 eV (each about 6% of a typical one), and at worst by 0.65 eV. In cells four times as large, 9 energies at charge +1 moved by a mean of 0.02 eV (about 1%), 16 at +2 by 0.10 eV (2%), and 10 at higher charges by 0.25 eV (5%), and at worst by 0.53 eV. About a tenth of charged sites have a potential that is centred away from the guest, and can be further off. VASP's r²SCAN, at the same structures, differed from 21 energies of solution by a mean of 0.04 eV (1.5%). A search twice as hard found a site over 0.1 eV lower for 16 of 81 charges, and ended that much higher for 3. Real films have rarer and deeper sites, and other defects, than a few small cells do, and their density may differ.", "film_alone": {"atoms_in_a_cell": {"As": 30, "Ge": 20, "Se": 50}, "density_g_per_cm3": 4.48, "r²SCAN_permittivity_at_Γ_as_a_median_of_three_cells": {"static": 9.21, "optical": 6.99}, "gap_at_Γ_eV": {"r²SCAN": 1.32, "r²SCAN+rVV10": 1.31, "PBEsol": 1.06, "HSE06": 1.78, "DD-PBE0": 1.85}, "flaws_summed_over_these_cells": {"As with 4 bonds": 1, "Ge with 3 bonds": 2, "Ge with 2 bonds": 2, "Se with 3 bonds": 3, "Se with 1 bonds": 2}}, "definitions": "An energy of solution is that of moving one atom from its own crystal (orthorhombic (α) Ga, relaxed in each semilocal method on a dense mesh), or from the vacuum, to the lowest site found in a cell. Any electrons go to or from the middle of that method's gap. A real contact sets another Fermi level, and each eV higher adds the charge × 1 eV, so a negative energy needn't mean that the metal dissolves. A charge is the whole cell's, and needn't be the guest's oxidation state. Its images are corrected by Kumagai and Oba's scheme. Charges from 0 to +3 were tried. A learned potential relaxed over 100 starts in a cell, in its voids and its bonds, and at each charge r²SCAN relaxed the lowest few and some others. The guest replaces no atom, so a slow reaction with the film could end lower. A charge has values only if r²SCAN leaves no loose electron, hole or spin in the film in at least half of the cells, though the film's own bonds may take up or give a pair of electrons. A level under 0 or over the gap lies in a band. Two of the film's atoms count as bonded up to 0.33 Å over their covalent radii's sum, unless both are Si, Ge, B or P and they share two or more N, O or C neighbours. A bond is listed as broken or made only if their distance also changes by over 0.5 Å, and a metal's contacts with metals, Si or Ge aren't listed.", "stablest_charge_at_mid-gap": {"r²SCAN": "+1", "r²SCAN+rVV10": "+1", "PBEsol": "+1", "HSE06": "+1", "DD-PBE0": "+1"}, "its_mean_energy_of_solution_eV": {"from_its_crystal": {"r²SCAN": -0.53, "r²SCAN+rVV10": -0.61, "PBEsol": -0.6}, "from_the_free_atom": {"r²SCAN": -3.37, "r²SCAN+rVV10": -3.64, "PBEsol": -3.66, "HSE06": -3.29, "DD-PBE0": -3.12}}, "references'_moments_μB": {"the_free_atom": 1.0}, "mean_charge_levels_over_the_valence_edge_eV": {"r²SCAN": {"+3/+1": -0.2}, "r²SCAN+rVV10": {"+3/+1": -0.21}, "PBEsol": {"+3/+1": -0.25}, "HSE06": {"+3/+1": 0.02}, "DD-PBE0": {"+3/+1": 0.08}}, "methods_agree_on": {"the_stablest_charge": true, "the_sign_from_its_crystal": true, "the_sign_from_the_free_atom": true}, "by_charge": {"+1": {"mean_from_its_crystal_eV": {"r²SCAN": -0.53, "r²SCAN+rVV10": -0.61, "PBEsol": -0.6}, "mean_from_the_free_atom_eV": {"r²SCAN": -3.37, "r²SCAN+rVV10": -3.64, "PBEsol": -3.66, "HSE06": -3.29, "DD-PBE0": -3.12}, "r²SCAN_lowest_sites": {"cell 1": {"from_its_crystal_eV": -0.51, "the_same_in_VASP_6.6.1_eV": -0.49, "charge_correction_in_that_eV": 0.13, "film's_bonds_changed": {"broken": {"As–Se": 1}}, "neighbours_Å": "Se 2.43, Se 2.44, As 2.48, Se 2.59", "guest's_Bader_charge_e": 0.88, "cell's_moment_μB": 0, "atoms_within_3.6_Å_of_the_guest_xyz": "Se 0.19 2.39 -0.44; Se 1.80 -1.62 -0.21; As -1.84 -0.53 -1.57; Se 0.06 -0.18 2.58; Ge 0.82 -2.36 1.78; Se -0.09 -0.58 -3.29"}, "cell 2": {"from_its_crystal_eV": -0.55, "charge_correction_in_that_eV": 0.11, "film's_bonds_changed": {"broken": {"As–As": 1, "As–Se": 2, "Ge–Se": 2}, "made": {"As–Se": 2, "As–Ge": 1, "Ge–Se": 1}}, "neighbours_Å": "Se 2.38, As 2.42, Ge 2.42, Se 2.51", "guest's_Bader_charge_e": 0.8, "cell's_moment_μB": 0, "atoms_within_3.6_Å_of_the_guest_xyz": "Se -0.07 2.34 -0.39; As 1.13 -1.18 -1.78; Ge -2.28 -0.09 0.82; Se 1.03 -0.25 2.28; Ge 1.94 -2.34 1.51; Se -1.90 0.06 -2.83; Se 3.07 -1.72 -0.45; Ge 0.20 -3.36 -1.20"}}}, "+3": {"mean_from_its_crystal_eV": {"r²SCAN": 1.19, "r²SCAN+rVV10": 1.11, "PBEsol": 0.95}, "mean_from_the_free_atom_eV": {"r²SCAN": -1.64, "r²SCAN+rVV10": -1.92, "PBEsol": -2.11, "HSE06": -1.55, "DD-PBE0": -1.44}, "r²SCAN_lowest_sites": {"cell 1": {"from_its_crystal_eV": 1.13, "the_same_in_VASP_6.6.1_eV": 1.16, "charge_correction_in_that_eV": 1.1, "film's_bonds_changed": {"broken": {"As–Se": 1, "Ge–Se": 1}, "made": {"As–Se": 1, "Ge–Se": 1}}, "neighbours_Å": "Se 2.50, Ge 2.55, Se 2.63, Se 2.64, Se 2.76, Se 2.97", "guest's_Bader_charge_e": 0.9, "cell's_moment_μB": 0, "atoms_within_3.6_Å_of_the_guest_xyz": "Se -2.14 -1.16 0.57; Ge 1.98 1.52 0.52; Se -1.18 2.00 -1.24; Se 0.81 -1.03 -2.29; Se -0.49 0.59 2.65; Se 1.46 -2.41 0.92; Ge -0.19 0.95 -3.24; Ge -1.13 -1.82 2.87"}, "cell 2": {"from_its_crystal_eV": 1.26, "charge_correction_in_that_eV": 1.11, "film's_bonds_changed": {"broken": {"As–As": 1, "As–Se": 1, "Ge–Se": 1}, "made": {"As–Se": 2, "Ge–Se": 1}}, "neighbours_Å": "Se 2.35, As 2.45, Ge 2.45, Se 2.48", "guest's_Bader_charge_e": 0.82, "cell's_moment_μB": 0, "atoms_within_3.6_Å_of_the_guest_xyz": "Se -0.10 2.31 -0.45; As 1.12 -1.20 -1.82; Ge -2.32 -0.15 0.77; Se 1.06 -0.23 2.23; Ge 2.02 -2.30 1.45; Se -1.78 -0.08 -2.98; Se 3.12 -1.69 -0.53; Ge 0.22 -3.38 -1.18; Ge -1.06 2.20 -2.64"}}}}, "charges_with_no_value": {"0": "In r²SCAN much of the spin lies in the film, away from the guest, in most or all of the cells.", "+2": "In r²SCAN a hole lies in the film, or in a new bond between its anions, in most or all of the cells."}, "doubts": ["Some of these results are doubtful; see the notes after them."], "notes_on_the_results": {"doubts": ["At charge +1 in cell 1, the guest binds to or undoes a flaw of the cell's own (Ge with 2 bonds, Se with 1 bonds), which may hold some of the charge, and may be rarer in a real film.", "At charge +1 in cell 2, the guest binds to or undoes a flaw of the cell's own (Ge with 3 bonds, Se with 1 bonds, Se with 3 bonds), which may hold some of the charge, and may be rarer in a real film.", "At charge +3 in cell 1, the guest binds to or undoes a flaw of the cell's own (Ge with 2 bonds, Ge with 3 bonds, Se with 3 bonds), which may hold some of the charge, and may be rarer in a real film.", "At charge +3 in cell 2, the guest binds to or undoes a flaw of the cell's own (Ge with 3 bonds, Se with 1 bonds, Se with 3 bonds), which may hold some of the charge, and may be rarer in a real film."]}, "run_times": ["relaxations with a learned potential, and not DFT, 16 runs (101 atoms): 2 to 15 s each on one shared H100.", "relaxations at each charge, in r²SCAN at the searches' cutoff, in our DFT code, 2 runs (101 atoms): 94 to 143 s each on one H100.", "single points in r²SCAN, then r²SCAN+rVV10, then PBEsol, with the search for lower states, in our DFT code, 6 runs (100 to 101 atoms): 223 to 940 s each on 8 vCPUs (AMD EPYC, AMD EPYC 9755, Intel Xeon).", "single points in HSE06, then DD-PBE0, with the search for lower states, in our DFT code, 2 runs (100 atoms): 1,172 to 3,849 s each on 16 vCPUs (AMD EPYC, Intel Xeon).", "relaxations of the film with the guest taken out, in r²SCAN at the searches' cutoff, in our DFT code, 2 runs (100 atoms): 562 to 816 s each on 4 vCPUs (AMD EPYC 9755).", "single points in HSE06, then DD-PBE0, with the search for lower states, in our DFT code, 4 runs (101 atoms): 45 to 57 s each on one H100.", "relaxations at each charge, in r²SCAN at the searches' cutoff, in our DFT code (101 atoms): 135 s on 4 vCPUs (AMD EPYC 9755).", "single points in r²SCAN, with the search for lower states, in our DFT code (100 atoms): 146 s on 8 vCPUs (AMD EPYC 9755).", "the free atom in r²SCAN, in our DFT code (1 atoms): 166 s on 8 vCPUs (AMD EPYC).", "the free atom in r²SCAN+rVV10, in our DFT code (1 atoms): 173 s on 8 vCPUs (AMD EPYC).", "the free atom in PBEsol, in our DFT code (1 atoms): 154 s on 8 vCPUs (AMD EPYC).", "the free atom in HSE06, in our DFT code (1 atoms): 164 s on 8 vCPUs (AMD EPYC).", "the free atom in DD-PBE0, in our DFT code (1 atoms): 578 s on 8 vCPUs (AMD EPYC 9755).", "the guest's own crystal, relaxed in r²SCAN, in our DFT code (4 atoms): 36 s on 8 vCPUs (AMD EPYC).", "the guest's own crystal, relaxed in r²SCAN+rVV10, in our DFT code (4 atoms): 31 s on 8 vCPUs (AMD EPYC).", "the guest's own crystal, relaxed in PBEsol, in our DFT code (4 atoms): 22 s on 8 vCPUs (AMD EPYC)."]}